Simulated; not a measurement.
{"formula": "ZrCu3Si2", "space_group": "C2/m", "property": "orbital make-up of the electronic states", "method": {"name": "r²SCAN, with Löwdin's projections of the states", "program": "our DFT code", "known_error": "In our tests on 61 crystals, our DFT code and VASP agreed within 0.05 eV on a centre and 1 point on a share nine times in ten, but another choice of orbitals often changes a share by 10 to 60% of itself, and typically moves a centre by 0.1 eV, or by 0.3 for an early metal's d and 0.7 for a metal's p."}, "notes": ["Our DFT code projects the states on free atoms' orbitals, made orthogonal by Löwdin's method, and our own script averages over energy, so counts and shares are approximate.", "A shell's centre is the mean energy of the middle 80% of its filled states, over all its element's atoms, and its marks are the means around their 10% and 90% points. Its count includes its share of the bonds, so a formally empty shell has one too.", "Energies are from the Fermi level, and states are counted down to −12 eV, or −17 for Zr 4d and Si 3p. A shell may have gaps between its marks, so its centre is a mean and needn't be a level. Weight in a distant band can pull a mark far out, and the centre too.", "Densities of states are of both spins, and are converged to about 5%, except beside narrow peaks and in dips. Those at the Fermi level are averaged over about 0.1 eV, so beside a steep edge they take in its tail.", "The rest of the states lies in shells that aren't named, such as most elements' outer s, or in no orbital, as between the atoms. Most metals' empty p shells aren't projected on, so their neighbours' counts and shares take in part of that weight."], "values": {"filled_shells": {"Zr 4d": {"electrons_per_atom": 3.3, "centre_eV": -2.56, "lower_mark_eV": -6.8, "upper_mark_eV": -0.5}, "Cu 3d": {"electrons_per_atom": 9.7, "centre_eV": -3.87, "lower_mark_eV": -5.2, "upper_mark_eV": -2.5}, "Si 3p": {"electrons_per_atom": 3.3, "centre_eV": -4.04, "lower_mark_eV": -7.1, "upper_mark_eV": -1.0}}, "states_at_the_fermi_level_per_eV_per_atom": 0.25, "mean_states_per_eV_per_atom_in_ranges_from_the_fermi_level": {"−1.5 to 0 eV": 0.39, "−0.3 to 0 eV": 0.3, "0 to 0.3 eV": 0.23, "0 to 1.5 eV": 0.24}, "shares_at_the_fermi_level_percent": {"Zr 4d": 42, "Si 3p": 27, "Cu 3d": 15, "the rest": 15}, "states_at_the_fermi_level_per_eV_per_atom_of_its_element": {"Zr 4d": 0.64, "Cu 3d": 0.077, "Si 3p": 0.21}}, "structure": {"cell": {"a": 14.079, "b": 3.775, "c": 7.059, "beta": 116.52}, "sites": [["Zr", "4i", 0.1455, 0, 0.0634], ["Cu", "4i", 0.0422, 0, 0.3781], ["Cu", "4i", 0.3131, 0, 0.5415], ["Cu", "4i", 0.3985, 0, 0.3032], ["Si", "4i", 0.1997, 0, 0.7088], ["Si", "4i", 0.4803, 0, 0.8271]], "relaxed_in": "r²SCAN", "starting_structure": "a calculated one from the Alexandria database"}, "ground_state": {"method": "r²SCAN", "program": "our DFT code", "energy_above_hull_meV_per_atom": 34, "magnetic_order": "none"}, "notes_on_the_results": {"notes": ["Within 1.5 eV of the Fermi level the density of states, per eV and atom and averaged over about 0.1 eV, is highest (0.55) at −1.25 eV. Within 1.5 eV of the Fermi level it is lowest (0.12) at +0.80 eV."]}, "run_times": {"this_property": ["Our DFT code, r²SCAN single point with density of states (12 atoms, 600 k-points, 3,564-point k-mesh for the density of states): 2.5 min on 16 vCPUs (Intel Xeon)."]}}